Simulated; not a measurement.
{"material": "amorphous SiO₂/largely crystalline HfO₂ with an oxide layer of 75% Mg and 25% V", "family": "dipole layers between amorphous silica and largely crystalline hafnia", "design": {"dopant": "V", "codopant": "Mg", "share": 75}, "added_cations_1e14_per_cm2": {"Mg": 5.44, "V": 1.81}, "method": "Learned potentials made this structure. NEP89 quenched the two films, and PET-MAD relaxed them, and then, with every mass set to 25 u, melted the middle of the stack at 5000 K, held it at 3200 K for 4.5 ps, cooled it to 1400 K in 9 ps and then to 100 K, and relaxed it. r²SCAN at 500 eV (PAW, Γ point, dipole correction) then relaxed it for up to 12 steps, towards 0.12 eV/Å. Atoms tagged 0 stayed where the potentials put them, and those tagged 2 moved as one body. The undoped stacks' and crystalline oxides' values were calculated beforehand in the DFT code, with the same PAW files. A threshold shift is the vacuum step of a blank, which is the same stack with a layer of HfO₂, less this stack's.", "check_against_measurements": "This method missed its check: for six elements, differences between mean shifts were 0.32 V off, where 0.25 was allowed and predicting no change gives 0.44. That supports a large change's direction, and not its size. The other quantities are unchecked. No measured shift was compared for V.", "limits": "There is no silicon channel, gate metal or fixed charge, and the layer was put at the interface by hand. The potentials have no explicit long-range electrostatics. PET-MAD's energies favour large dipoles more than r²SCAN's do, so it probably exaggerates differences between layers. The slab's free faces can set its gap. The melt's height is fixed by an assumed volume for each oxide, which the added thickness mostly repeats.", "note": "This is one small glass. Its step scatters from glass to glass by 0.6 to 1.2 V, depending on the layer, so only the mean of many is a prediction. A state's shares are as the DFT code divides it among the atoms, and another division would give other shares.", "zero_of_the_shifts": "The blank only adds HfO₂ to HfO₂, which should shift nothing, yet its vacuum step lies 0.26 ± 0.05 V from that of the stack with no layer, for an unknown cause. So the zero of these shifts is unsure by about that much, and those from the blank were mostly more negative than the measured ones.", "threshold_shift_of_all_cells_V": {"mean": -0.298, "standard_error": 0.081, "cells": 127, "mean_from_the_stack_with_no_layer": -0.029}, "r2SCAN": {"vacuum_step_hafnia_less_silica_eV": -1.975, "slab_gap_eV": 1.889, "highest_filled_state_shares": {"Si": 0.04, "O": 0.95, "Hf": 0.0, "Mg": 0.01, "V": 0.0}, "lowest_empty_state_shares": {"Si": 0.0, "O": 0.25, "Hf": 0.03, "Mg": 0.01, "V": 0.71}, "threshold_shift_V": 0.134, "largest_force_left_eV_per_angstrom": 0.111, "dopants": {"Mg": {"effective_coordination_number": 4.31, "oxygen_bond_angstrom": 2.021, "share_of_its_oxygens_on_Si": 0.39, "share_of_its_oxygens_on_Hf": 0.7}, "V": {"effective_coordination_number": 4.03, "oxygen_bond_angstrom": 1.741, "share_of_its_oxygens_on_Si": 0.11, "share_of_its_oxygens_on_Hf": 0.67}}, "Si_O_Si_bridges": 42, "oxygens_on_one_Si": 12, "O_O_bonds": 0}, "structure_from_the_learned_potentials": {"cell_angstrom": [10.5, 10.5, 29.0], "elements": "Si O O O O Si Si O O O Si O Si O O Si Si O Si Si O O O O O O O Si O O Si O O O O O O O Si O Si Si O O Si O Si O O O O Si O O O O Si O O O Si O O Si O O Si O O Si Si Si O O O O Hf O O Hf Hf O O O O O Hf O O O O O Hf O O O Hf O O O O O O Hf O O Hf Hf Hf O O O O O Hf O O Hf Hf Hf O O Hf O O Hf O O O O Hf Hf O O Hf O Hf O Hf Hf O Hf Hf O Mg O Mg Mg O V O O O O O V Mg O Mg O O Mg O", "tags": "1111101001001000110101010100110100111100100110101001001000011110010110111121112112111211121211222122111121221212211111122222212121221122221222221111111111111111111", "positions_angstrom": [[9.446, 2.715, 15.312], [3.698, 6.585, 9.897], [1.529, 8.686, 12.096], [7.418, 9.281, 12.566], [8.008, 3.006, 16.025], [1.683, 9.349, 6.122], [9.103, 6.997, 9.737], [3.358, 4.165, 8.718], [4.925, 0.256, 5.88], [8.482, 8.378, 10.28], [9.61, 0.079, 6.306], [5.833, 0.377, 8.346], [4.854, 1.826, 11.062], [0.012, 7.313, 8.998], [5.95, 8.423, 5.55], [5.747, 9.278, 8.616], [7.729, 1.9, 10.123], [2.793, 4.808, 12.79], [7.364, 8.308, 6.394], [9.429, 3.203, 12.474], [2.105, 6.207, 7.965], [0.501, 5.957, 12.828], [8.967, 1.576, 6.128], [9.862, 10.065, 11.823], [4.511, 8.769, 7.671], [5.482, 8.58, 10.068], [7.072, 8.589, 7.978], [4.584, 9.181, 6.077], [7.728, 0.314, 10.438], [4.81, 0.402, 11.805], [1.116, 0.447, 8.427], [4.457, 2.789, 12.322], [8.209, 4.13, 6.818], [3.106, 8.949, 5.399], [8.355, 9.219, 15.05], [3.293, 9.689, 13.802], [8.72, 4.582, 12.992], [5.73, 6.117, 11.436], [8.014, 2.541, 7.05], [8.266, 6.064, 8.719], [7.728, 8.33, 13.889], [0.682, 6.831, 7.594], [0.907, 7.991, 6.515], [1.702, 0.828, 12.318], [4.811, 7.27, 10.862], [1.533, 2.036, 8.412], [8.413, 9.633, 11.269], [8.243, 2.182, 8.622], [1.591, 5.122, 10.43], [2.145, 10.183, 7.434], [6.48, 2.259, 6.643], [0.982, 10.133, 11.531], [10.131, 0.107, 7.864], [10.202, 5.732, 6.938], [0.488, 3.483, 12.121], [7.892, 6.78, 6.225], [8.597, 5.654, 7.169], [3.987, 2.076, 7.452], [8.492, 9.428, 5.987], [9.23, 6.092, 11.035], [1.398, 4.835, 12.026], [2.47, 7.304, 14.37], [8.717, 2.619, 11.162], [5.31, 1.259, 7.084], [0.48, 10.253, 5.428], [3.625, 1.895, 10.0], [3.064, 2.584, 8.65], [1.186, 10.326, 9.923], [2.615, 0.624, 17.906], [2.675, 5.5, 9.285], [2.747, 8.328, 13.131], [9.399, 5.994, 12.617], [4.953, 5.265, 14.32], [3.748, 9.29, 16.732], [2.062, 9.362, 21.787], [9.636, 3.023, 18.306], [3.371, 1.222, 13.353], [8.734, 7.164, 13.481], [9.06, 9.362, 21.786], [9.659, 10.102, 16.194], [1.78, 6.763, 19.492], [3.812, 9.036, 23.6], [3.874, 0.227, 19.974], [2.477, 8.626, 18.978], [1.846, 3.43, 18.597], [2.058, 1.39, 21.586], [7.692, 4.15, 17.588], [0.05, 7.992, 19.531], [3.708, 5.756, 19.638], [5.561, 4.11, 21.786], [4.071, 7.958, 12.193], [9.062, 4.114, 21.789], [5.779, 6.467, 19.414], [9.253, 2.249, 13.755], [3.811, 1.343, 23.54], [0.31, 6.595, 23.55], [3.813, 10.475, 22.069], [8.84, 10.381, 17.985], [7.311, 6.594, 23.545], [2.062, 4.114, 21.784], [0.38, 0.618, 19.799], [7.223, 2.654, 18.982], [2.624, 4.49, 16.427], [5.551, 1.612, 19.372], [0.314, 3.784, 23.599], [7.45, 7.647, 18.85], [5.561, 7.89, 23.176], [0.31, 10.477, 22.07], [3.803, 4.15, 17.988], [7.31, 3.784, 23.601], [10.426, 3.982, 15.589], [0.31, 9.038, 23.599], [9.059, 1.39, 21.589], [7.244, 0.289, 19.994], [0.592, 4.477, 17.384], [7.426, 5.393, 20.009], [3.984, 2.852, 19.744], [8.962, 1.464, 19.348], [9.092, 6.634, 19.456], [9.06, 7.89, 23.177], [9.062, 6.641, 21.592], [3.812, 6.594, 23.548], [5.56, 2.638, 23.175], [5.559, 1.389, 21.589], [0.311, 1.344, 23.542], [2.262, 1.709, 19.51], [7.309, 9.035, 23.6], [0.705, 9.09, 16.684], [5.559, 6.637, 21.592], [6.218, 7.91, 14.337], [9.061, 2.639, 23.175], [2.06, 7.891, 23.18], [4.508, 6.724, 16.455], [9.209, 5.505, 17.774], [0.312, 5.229, 22.077], [5.562, 9.36, 21.784], [3.812, 5.228, 22.075], [7.312, 1.343, 23.547], [4.166, 0.932, 16.256], [7.312, 5.226, 22.074], [2.06, 6.641, 21.595], [2.061, 2.639, 23.172], [7.312, 10.477, 22.073], [3.811, 3.785, 23.6], [0.741, 9.557, 18.607], [5.739, 4.901, 18.161], [7.004, 9.486, 18.547], [2.263, 7.9, 16.272], [1.442, 6.379, 17.576], [3.888, 9.488, 18.438], [6.208, 2.397, 10.367], [4.81, 2.531, 17.347], [5.038, 8.36, 19.025], [5.134, 0.643, 14.587], [10.188, 1.409, 15.917], [5.704, 6.395, 15.348], [5.308, 9.6, 13.22], [7.014, 5.674, 16.093], [4.784, 4.73, 12.425], [0.326, 5.413, 19.952], [2.832, 1.818, 15.121], [2.941, 5.352, 14.678], [5.494, 0.157, 17.931]]}, "structure_after_r2SCAN": {"cell_angstrom": [10.5, 10.5, 29.0], "elements": "Si O O O O Si Si O O O Si O Si O O Si Si O Si Si O O O O O O O Si O O Si O O O O O O O Si O Si Si O O Si O Si O O O O Si O O O O Si O O O Si O O Si O O Si O O Si Si Si O O O O Hf O O Hf Hf O O O O O Hf O O O O O Hf O O O Hf O O O O O O Hf O O Hf Hf Hf O O O O O Hf O O Hf Hf Hf O O Hf O O Hf O O O O Hf Hf O O Hf O Hf O Hf Hf O Hf Hf O Mg O Mg Mg O V O O O O O V Mg O Mg O O Mg O", "tags": "1111101001001000110101010100110100111100100110101001001000011110010110111121112112111211121211222122111121221212211111122222212121221122221222221111111111111111111", "positions_angstrom": [[9.817, 2.866, 15.285], [3.7, 6.58, 9.918], [1.682, 8.711, 12.069], [7.54, 9.352, 12.598], [8.413, 3.134, 16.066], [1.683, 9.349, 6.122], [9.108, 6.993, 9.738], [3.358, 4.165, 8.718], [4.925, 0.256, 5.88], [8.506, 8.38, 10.298], [9.61, 0.079, 6.306], [5.833, 0.377, 8.346], [4.902, 1.836, 11.018], [0.012, 7.313, 8.998], [5.95, 8.423, 5.55], [5.747, 9.278, 8.616], [7.782, 1.919, 10.135], [2.902, 4.884, 12.674], [7.364, 8.308, 6.394], [9.522, 3.237, 12.469], [2.105, 6.207, 7.965], [0.583, 5.993, 12.816], [8.967, 1.576, 6.128], [9.958, 10.029, 11.84], [4.511, 8.769, 7.671], [5.512, 8.579, 10.06], [7.072, 8.589, 7.978], [4.584, 9.181, 6.077], [7.816, 0.337, 10.45], [4.882, 0.409, 11.75], [1.116, 0.447, 8.427], [4.51, 2.803, 12.278], [8.209, 4.13, 6.818], [3.106, 8.949, 5.399], [8.676, 9.317, 15.033], [3.45, 9.72, 13.789], [8.809, 4.61, 13.005], [5.818, 6.09, 11.334], [8.014, 2.541, 7.05], [8.266, 6.064, 8.719], [7.932, 8.445, 13.928], [0.682, 6.831, 7.594], [0.907, 7.991, 6.515], [1.754, 0.833, 12.359], [4.874, 7.25, 10.823], [1.533, 2.036, 8.412], [8.502, 9.65, 11.264], [8.243, 2.182, 8.622], [1.56, 5.156, 10.392], [2.145, 10.183, 7.434], [6.48, 2.259, 6.643], [1.07, 10.142, 11.534], [10.131, 0.107, 7.864], [10.202, 5.732, 6.938], [0.572, 3.521, 12.092], [7.892, 6.78, 6.225], [8.597, 5.654, 7.169], [3.987, 2.076, 7.452], [8.492, 9.428, 5.987], [9.277, 6.097, 11.038], [1.462, 4.879, 11.988], [2.661, 7.359, 14.341], [8.766, 2.636, 11.189], [5.31, 1.259, 7.084], [0.48, 10.253, 5.428], [3.649, 1.9, 9.991], [3.064, 2.584, 8.65], [1.224, 10.349, 9.928], [3.058, 0.946, 17.804], [2.675, 5.5, 9.285], [2.909, 8.367, 13.089], [9.478, 6.024, 12.616], [5.114, 5.382, 14.248], [4.187, 9.557, 16.65], [2.58, 9.769, 21.668], [10.151, 3.328, 18.214], [3.476, 1.24, 13.321], [8.834, 7.213, 13.472], [9.578, 9.769, 21.666], [10.059, 10.273, 16.071], [2.274, 7.114, 19.369], [4.33, 9.443, 23.48], [4.384, 0.598, 19.853], [2.977, 8.985, 18.934], [2.331, 3.817, 18.558], [2.576, 1.796, 21.466], [8.156, 4.443, 17.504], [0.54, 8.351, 19.35], [4.212, 6.112, 19.55], [6.079, 4.517, 21.666], [4.224, 7.949, 12.192], [9.58, 4.521, 21.669], [6.278, 6.792, 19.301], [9.461, 2.313, 13.779], [4.329, 1.75, 23.42], [0.828, 7.002, 23.431], [4.331, 10.882, 21.95], [9.317, 10.672, 17.866], [7.829, 7.001, 23.426], [2.58, 4.52, 21.664], [0.886, 0.964, 19.697], [7.738, 2.987, 18.925], [2.942, 4.644, 16.302], [6.039, 1.98, 19.25], [0.832, 4.191, 23.479], [7.921, 7.969, 18.653], [6.079, 8.296, 23.056], [0.828, 10.884, 21.95], [4.258, 4.548, 17.837], [7.828, 4.191, 23.481], [10.775, 4.16, 15.497], [0.828, 9.444, 23.479], [9.577, 1.797, 21.469], [7.73, 0.627, 19.867], [1.035, 4.734, 17.272], [7.951, 5.774, 19.907], [4.49, 3.224, 19.586], [9.458, 1.766, 19.227], [9.587, 6.99, 19.309], [9.578, 8.297, 23.057], [9.58, 7.048, 21.472], [4.33, 7.0, 23.428], [6.078, 3.045, 23.056], [6.077, 1.796, 21.47], [0.829, 1.75, 23.422], [2.76, 2.078, 19.394], [7.827, 9.442, 23.48], [1.144, 9.344, 16.564], [6.077, 7.044, 21.472], [6.423, 8.034, 14.425], [9.579, 3.045, 23.055], [2.578, 8.298, 23.06], [4.856, 6.688, 16.556], [9.668, 5.824, 17.637], [0.83, 5.636, 21.957], [6.08, 9.767, 21.664], [4.33, 5.634, 21.955], [7.83, 1.75, 23.427], [4.531, 1.264, 16.168], [7.83, 5.633, 21.954], [2.578, 7.048, 21.475], [2.579, 3.046, 23.052], [7.83, 10.884, 21.953], [4.329, 4.192, 23.48], [1.278, 9.934, 18.46], [6.264, 5.167, 18.144], [7.476, 9.824, 18.407], [2.683, 8.128, 16.169], [1.97, 6.649, 17.482], [4.39, 9.815, 18.338], [6.26, 2.417, 10.354], [5.226, 2.907, 17.168], [5.53, 8.685, 18.909], [5.335, 0.744, 14.47], [10.625, 1.576, 15.839], [5.94, 6.45, 15.286], [5.476, 9.668, 13.176], [7.313, 5.736, 15.89], [4.905, 4.732, 12.362], [0.802, 5.794, 19.846], [3.102, 2.003, 15.058], [3.066, 5.419, 14.541], [5.941, 0.51, 17.808]]}, "run_times": ["melt and quench of 2 cells with the learned potential PET-MAD, 64 runs (163 atoms): 3,228 to 6,364 s each on 4 vCPUs (AMD EPYC, Intel Xeon).", "r²SCAN relaxation, 128 runs (163 atoms): 107 to 753 s each on 16 vCPUs (AMD EPYC, Intel Xeon).", "HSE06 single point, 4 runs (163 atoms): 547 to 902 s each on 16 vCPUs (AMD EPYC, Intel Xeon)."]}